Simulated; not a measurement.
{"formula": "LiNH2", "space_group": "I-4", "property": "Raman spectrum", "method": {"name": "harmonic modes at Γ, from force constants, Born charges and Raman tensors by perturbation theory in r²SCAN, with Placzek's formula for a powder's areas at 532 nm and 300 K, off resonance", "program": "The DFT code, with our own scripts for the modes, their symmetries and their areas", "known_error": "In our tests on 40 insulators, half of 110 measured Raman lines were met within 1.4%, and nine in ten within 7%; the line of largest area was the one that is measured strongest in 8 of 10 crystals (whose spectra we took from memory), and no efficiency was set against a measured one."}, "notes": ["Strongest means of largest area. Widths aren't calculated, and a narrow line may stand taller.", "Only a few kinds of bond are examined in naming a mode's motion, so it may also stretch others.", "Polar modes are given at their transverse frequencies, with only the Raman area that is scattered within about 15 cm⁻¹ of those. Their longitudinal and oblique waves scatter at other frequencies, and are left out of the lines, the total and the shares.", "Stability away from Γ wasn't calculated.", "The remaining notes are on the crystal's structure and ground state.", "The gap in r²SCAN is typically 20 to 30% too narrow, by our tests."], "caution": "The crystal's structure or ground state is in some doubt; see the notes after the results.", "values": {"lines_allowed_by_symmetry": 33, "strongest_line_cm-1": 3429, "strongest_line_percent_of_area": 36, "strongest_line_efficiency_1e-9_per_cm_per_sr": 190, "total_efficiency_1e-9_per_cm_per_sr": 530, "lines": [{"frequency_cm-1": 118, "symmetry": "E", "area_percent_of_strongest": 26, "kinetic_energy_and_motion": "H 49%, N 32%, Li 18%"}, {"frequency_cm-1": 214, "symmetry": "B", "area_percent_of_strongest": 3, "kinetic_energy_and_motion": "N 49%, H 29%, Li 21%; shifts NH₂ groups"}, {"frequency_cm-1": 245, "symmetry": "A", "area_percent_of_strongest": 3, "kinetic_energy_and_motion": "N 79%, H 21%; shifts NH₂ groups"}, {"frequency_cm-1": 251, "symmetry": "E", "area_percent_of_strongest": 6, "kinetic_energy_and_motion": "Li 47%, N 38%, H 15%"}, {"frequency_cm-1": 271, "symmetry": "E", "area_percent_of_strongest": "<1", "kinetic_energy_and_motion": "N 50%, Li 32%, H 18%"}, {"frequency_cm-1": 293, "symmetry": "A", "area_percent_of_strongest": 6, "kinetic_energy_and_motion": "N 63%, Li 20%, H 17%; shifts NH₂ groups"}, {"frequency_cm-1": 304, "symmetry": "E", "area_percent_of_strongest": 2, "kinetic_energy_and_motion": "Li 40%, N 33%, H 27%"}, {"frequency_cm-1": 307, "symmetry": "B", "area_percent_of_strongest": "<1", "kinetic_energy_and_motion": "N 51%, Li 43%"}, {"frequency_cm-1": 336, "symmetry": "E", "area_percent_of_strongest": 2, "kinetic_energy_and_motion": "Li 43%, N 32%, H 25%"}, {"frequency_cm-1": 344, "symmetry": "A", "area_percent_of_strongest": 2, "kinetic_energy_and_motion": "N 81%; shifts NH₂ groups"}, {"frequency_cm-1": 348, "symmetry": "B", "area_percent_of_strongest": "<1", "kinetic_energy_and_motion": "N 46%, H 42%"}, {"frequency_cm-1": 357, "symmetry": "B", "area_percent_of_strongest": 2, "kinetic_energy_and_motion": "N 52%, Li 27%, H 21%; shifts NH₂ groups"}, {"frequency_cm-1": 383, "symmetry": "A", "area_percent_of_strongest": 9, "kinetic_energy_and_motion": "Li 44%, N 35%, H 20%"}, {"frequency_cm-1": 402, "symmetry": "E", "area_percent_of_strongest": 2, "kinetic_energy_and_motion": "Li 55%, N 25%, H 20%"}, {"frequency_cm-1": 434, "symmetry": "A", "area_percent_of_strongest": 6, "kinetic_energy_and_motion": "H 76%, Li 17%; turns NH₂ groups"}, {"frequency_cm-1": 441, "symmetry": "B", "area_percent_of_strongest": 1, "kinetic_energy_and_motion": "Li 63%, H 25%"}, {"frequency_cm-1": 475, "symmetry": "B", "area_percent_of_strongest": 3, "kinetic_energy_and_motion": "Li 73%, H 24%"}, {"frequency_cm-1": 532, "symmetry": "A", "area_percent_of_strongest": 18, "kinetic_energy_and_motion": "H 90%; turns NH₂ groups"}, {"frequency_cm-1": 535, "symmetry": "E", "area_percent_of_strongest": 4, "kinetic_energy_and_motion": "Li 62%, H 35%"}, {"frequency_cm-1": 582, "symmetry": "E", "area_percent_of_strongest": 3, "kinetic_energy_and_motion": "H 52%, Li 44%"}, {"frequency_cm-1": 636, "symmetry": "B", "area_percent_of_strongest": 10, "kinetic_energy_and_motion": "H 95%; turns NH₂ groups"}, {"frequency_cm-1": 691, "symmetry": "A", "area_percent_of_strongest": 5, "kinetic_energy_and_motion": "H 85%; turns NH₂ groups"}, {"frequency_cm-1": 695, "symmetry": "E", "area_percent_of_strongest": 1, "kinetic_energy_and_motion": "H 69%, Li 29%; turns NH₂ groups"}, {"frequency_cm-1": 741, "symmetry": "B", "area_percent_of_strongest": "<1", "kinetic_energy_and_motion": "H 68%, Li 27%; turns NH₂ groups"}, {"frequency_cm-1": 1518, "symmetry": "E", "area_percent_of_strongest": "<1", "kinetic_energy_and_motion": "H 92%; bends NH₂ groups"}, {"frequency_cm-1": 1572, "symmetry": "B", "area_percent_of_strongest": "<1", "kinetic_energy_and_motion": "H 92%; bends NH₂ groups"}, {"frequency_cm-1": 1591, "symmetry": "A", "area_percent_of_strongest": "<1", "kinetic_energy_and_motion": "H 93%; bends NH₂ groups"}, {"frequency_cm-1": 3426, "symmetry": "E", "area_percent_of_strongest": 17, "kinetic_energy_and_motion": "H 95%; stretches N–H symmetrically"}, {"frequency_cm-1": 3429, "symmetry": "A", "area_percent_of_strongest": 100, "kinetic_energy_and_motion": "H 95%; stretches N–H symmetrically"}, {"frequency_cm-1": 3430, "symmetry": "B", "area_percent_of_strongest": 6, "kinetic_energy_and_motion": "H 95%; stretches N–H symmetrically"}, {"frequency_cm-1": 3498, "symmetry": "E", "area_percent_of_strongest": 11, "kinetic_energy_and_motion": "H 92%; stretches N–H antisymmetrically"}, {"frequency_cm-1": 3506, "symmetry": "A", "area_percent_of_strongest": 13, "kinetic_energy_and_motion": "H 92%; stretches N–H antisymmetrically"}, {"frequency_cm-1": 3508, "symmetry": "B", "area_percent_of_strongest": 18, "kinetic_energy_and_motion": "H 92%; stretches N–H antisymmetrically"}], "optical_modes_by_where_symmetry_allows_them": {"Raman": "10A", "Raman and infrared": "11B + 12E"}, "mean_electronic_permittivity": 2.6}, "structure": {"cell": {"a": 4.942, "c": 10.257}, "sites": [["Li", "2a", 0, 0, 0], ["Li", "2c", 0, 0.5, 0.25], ["Li", "4e", 0, 0, 0.2435], ["N", "8g", 0.2309, 0.255, 0.1341], ["H", "8g", 0.0836, 0.3325, 0.6248], ["H", "8g", 0.1099, 0.7292, 0.4412]], "relaxed_in": "r²SCAN", "starting_structure": "a measured one, of the deuterated compound, from the Crystallography Open Database"}, "measured": ["The measured highest Raman-active phonon that isn't an LO mode is 3324 cm⁻¹, by Raman spectroscopy, on a powder (Makepeace et al., Physical Chemistry Chemical Physics, 2021).", "A measured frequency includes anharmonicity, which a harmonic one leaves out, and a mode that the measurement doesn't see can lie higher."], "ground_state": {"method": "r²SCAN", "program": "dft", "energy_above_hull_meV_per_atom": 0, "magnetic_order": "none"}, "notes_on_the_results": {"notes": ["In the vibration at 3429 cm⁻¹, with the largest move of an atom taken as 0.1 Å, the first-order changes of length include +0.07 to +0.11 Å for N–H (1.02 Å long).", "For the three strongest lines, the sites with at least 15% of the kinetic energy are: H2 (64%) and H1 (31%) in the A line at 3429 cm⁻¹; N (32%), H1 (32%), H2 (18%) and Li3 (16%) in the E line at 118 cm⁻¹; H2 (66%) and H1 (24%) in the A line at 532 cm⁻¹. An element's sites are numbered in the structure's order.", "The remaining notes are on the crystal's structure and ground state.", "Only estimates put some other structures of this formula higher, so one may still be lower. They rest partly on a stored DFT result in the DFT code's r²SCAN+rVV10, shifted by a fit to the scale of the DFT code's r²SCAN, and partly on structures that a learned potential relaxed, and DFT didn't."]}, "run_times": {"this_property": ["r²SCAN DFPT Γ-point phonons, permittivity and Born charges with their ground state (16 atoms, 75 k-points, further k-points of its own for the field's response): 13 s on 16 vCPUs (AMD EPYC).", "r²SCAN DFPT Raman tensors and χ⁽²⁾ with their ground state (16 atoms, 4×4×4 k-mesh, further k-points of its own for the field's response): 12 s on 16 vCPUs (AMD EPYC).", "Together these used 6.7 vCPU-minutes."]}}